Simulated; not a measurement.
{"formula": "SrPtSb", "space_group": "P-6m2", "property": "Raman spectrum", "method": {"name": "harmonic modes at Γ, from force constants by displacements in r²SCAN+rVV10", "program": "The DFT code, with our own scripts for the modes and their symmetries", "known_error": "In our tests on 8 metals, half of 23 measured Raman lines were met within 2.1%, but three were 13 to 15% off."}, "notes": ["Only a few kinds of bond are examined in naming a mode's motion, so it may also stretch others.", "The lines' areas aren't calculated.", "The k-points can move a metal's low modes far: in our tests a denser mesh raised one by half in one metal, and made a large imaginary one real in another.", "The values leave out spin–orbit coupling.", "The remaining notes are on the crystal's structure and ground state.", "A real form can lie above another if it is made at high pressure or temperature. DFT can also misrank two forms, as r²SCAN puts rutile above anatase, and hcp Co above bcc."], "caution": "Some of these results are doubtful; see the notes after them.", "values": {"lines_allowed_by_symmetry": 2, "strongest_line_cm-1": null, "strongest_line_percent_of_area": null, "strongest_line_efficiency_1e-9_per_cm_per_sr": null, "total_efficiency_1e-9_per_cm_per_sr": null, "lines": [{"frequency_cm-1": 100, "symmetry": "E′", "kinetic_energy_and_motion": "Sr 77%, Pt 21%"}, {"frequency_cm-1": 194, "symmetry": "E′", "kinetic_energy_and_motion": "Sb 67%, Pt 31%; stretches Pt–Sb"}], "optical_modes_by_where_symmetry_allows_them": {"infrared": "2A2″", "Raman and infrared": "2E′"}}, "structure": {"cell": {"a": 4.514, "c": 4.512}, "sites": [["Sr", "1a", 0, 0, 0], ["Pt", "1d", "1/3", "2/3", 0.5], ["Sb", "1f", "2/3", "1/3", 0.5]], "relaxed_in": "r²SCAN+rVV10", "starting_structure": "a calculated one from the Materials Project"}, "ground_state": {"method": "r²SCAN+rVV10", "program": "dft", "energy_above_hull_meV_per_atom": 6, "magnetic_order": "none"}, "notes_on_the_results": {"notes": ["In r²SCAN+rVV10 the crystal has no gap, so any laser would be in resonance.", "A separate calculation of its harmonic spectrum, by frozen waves, found no imaginary mode at its own wavevectors.", "The remaining notes are on the crystal's structure and ground state.", "The crystal lies 6 meV per atom above another structure of this formula, one from Alexandria in space group I4_1md."]}, "run_times": {"this_property": ["r²SCAN+rVV10 finite-difference Γ-point phonons with their ground state (3 atoms, 15×15×15 k-mesh): 1.8 min on 16 vCPUs (AMD EPYC)."]}}